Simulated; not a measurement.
{"material": "amorphous Si₇₂Zn₂₈ oxide", "nominal_atomic_percent": {"O": 63.24, "Si": 26.47, "Zn": 10.29}, "how_its_cells_were_made": "The learned potential PET-MAD-S 1.6 cooled 6 melts of about 98 atoms (starting temperature 3900 to 4300 K) at 86 to 96 K/ps, with its pressure corrected to DFT's, to 45% of their starting temperature, and then to 300 K in a few ps. VASP, in r²SCAN+rVV10 without spin, then relaxed each glass's atoms and volume at 0 K. Springs kept the hot anions from pairing. So fast a quench leaves more disorder than a real glass has, and the composition may really crystallise or unmix.", "cells": 6, "density": {"method": "The volume that VASP's r²SCAN+rVV10 gave after the learned potential's quench.", "known_error": "It was 4% from the measured density (root mean square) in 45 oxide glasses and dense films.", "g_per_cm3": 2.83}, "thermal_conductivity": {"method": "Calculated by the harmonic theory of Allen and Feldman, in r²SCAN+rVV10 without spin, by our plane-wave PAW DFT code. That relaxed each cell's atoms again at its volume, to 0.003 eV/Å, and found its force constants by perturbation theory, at 500 eV and Γ. They were interpolated to 4×4×4 wavevectors, with the long-ranged forces of the Born charges. A mode's diffusivity sums its couplings to the others by the heat flux, and we gave that sum's delta function a Gaussian's standard deviation of 1.4 meV, which is four spacings of the lower half of the modes. The modes have Bose–Einstein statistics, and the structure is frozen at every temperature. Anharmonicity, the long free paths of sound waves, any electrons' heat and a film's interfaces are left out.", "known_error": "It usually reads low, and it failed its check on films. For about 55 bulk oxide glasses at room temperature, it gave a median 0.8 of the measured value, and 0.65 to 1.1 for eight in ten. About a quarter of those were measured as diffusivities, which we multiplied by our own heat capacities. For 19 oxide and nitride films the median was 0.8 too, but that range was 0.5 to 1.6, and it predicted the changes between one laboratory's films no better than assuming none. In–Zn and In–Ga–Zn oxides read 0.45 to 0.75, and no oxide of Hf or Zr could be checked. Other temperatures are nearly unchecked, and the cold values can be much lower still, as Si₃N₄'s was at 100 K.", "numerical_tests": "In tests on three to fourteen oxide cells each, other k-points, a higher cutoff or HSE06 moved the value at 300 K by under 2%. Twice the atoms moved Al₂O₃'s by 2%, and SiO₂'s by −1 ± 8%. VASP's force constants, with our own sum, agreed within 3% in two cells.", "at_300_k_w_per_m_k": 0.757, "its_standard_error_over_the_cells": 0.02, "by_cell_at_300_k_w_per_m_k": {"1": 0.739, "2": 0.691, "3": 0.705, "4": 0.813, "5": 0.778, "6": 0.818}, "thermal_diffusivity_at_300_k_mm2_per_s": 0.411, "by_temperature_w_per_m_k": {"100 K": 0.405, "150 K": 0.543, "200 K": 0.638, "250 K": 0.706, "300 K": 0.757, "400 K": 0.828, "500 K": 0.873, "600 K": 0.902}}, "minimum_thermal_conductivity": {"method": "Cahill and Pohl's formula, for comparison, with the speeds of sound from Voigt's averages of VASP's r²SCAN+rVV10 elastic constants. For those a learned potential proposed how the ions follow a strain.", "known_error": "For about 75 oxides and nitrides, the value at 300 K was a median 1.0 times the measured one, and 0.7 to 1.6 for eight in ten. Such cells' Young's moduli average about a fifth under the measured ones, so the speeds are probably a tenth low.", "longitudinal_and_transverse_speeds_km_per_s": [5.17, 3.06], "at_300_k_w_per_m_k": 0.95, "at_high_temperature_w_per_m_k": 1.1}, "thermodynamics": {"method": "Our harmonic sums over the same r²SCAN+rVV10 modes of our DFT code, at constant volume.", "known_error": "They weren't checked against measurements. They leave out anharmonicity, expansion, the glass transition and the configurational entropy.", "heat_capacity_j_per_g_k": {"100 K": 0.261, "150 K": 0.389, "200 K": 0.494, "250 K": 0.58, "300 K": 0.651, "400 K": 0.757, "500 K": 0.829, "600 K": 0.877}, "vibrational_entropy_at_300_k_j_per_k_and_mole_of_atoms": 16.4, "zero_point_energy_mev_per_atom": 94.7}, "vibrations": {"method": "Our sums over the same harmonic r²SCAN+rVV10 modes and Allen–Feldman diffusivities of our DFT code, with the cells pooled. A participation ratio is 1 where all atoms share a mode's energy equally.", "known_error": "They weren't checked against measurements. In four cells of various glasses, VASP's wavenumbers agreed within about 5 cm⁻¹ (root mean square). So small a cell describes the lowest band poorly, and overstates a localised mode's participation ratio.", "columns": ["per cent of the modes", "their mean diffusivity in mm²/s", "per cent of the conductivity at 300 K", "their mean participation ratio at Γ", "per cent of the infrared intensity at Γ, by the Born charges of every cell"], "by_wavenumber_per_cm": {"0 to 100": [8.7, 0.673, 22.2, 0.26, 0.4], "100 to 200": [14.0, 0.564, 29.0, 0.39, 1.5], "200 to 300": [12.1, 0.43, 17.8, 0.44, 2.1], "300 to 400": [12.4, 0.348, 13.1, 0.45, 3.9], "400 to 500": [11.3, 0.273, 8.2, 0.41, 9.9], "500 to 600": [7.2, 0.198, 3.2, 0.27, 5.4], "600 to 700": [4.7, 0.222, 1.9, 0.3, 2.8], "700 to 800": [5.6, 0.25, 2.0, 0.26, 5.9], "800 to 900": [4.1, 0.102, 0.5, 0.15, 5.3], "900 to 1000": [5.0, 0.091, 0.4, 0.11, 17.2], "1000 to 1100": [8.0, 0.171, 0.9, 0.19, 29.5], "1100 to 1200": [5.5, 0.25, 0.7, 0.16, 13.2], "1200 to 1300": [1.5, 0.138, 0.1, 0.06, 2.9]}}, "dielectric_response": {"method": "Perturbation theory in r²SCAN+rVV10 by our DFT code, on a shifted 2×2×2 mesh, with the ions' part from the harmonic modes at Γ. One soft mode can dominate that part in a cell, so these are medians over every cell.", "known_error": "These weren't themselves checked against measurements. In 356 oxide cells both constants were a median 2% above those of a method in VASP, whose static constant erred by about 25% against measured oxides. That one was 1.6 to 1.8 times too high for five of nine films with much La or Zr, and only 0.4 to 0.6 of the four highest measured constants, those of Nb₂O₅, SrTa₂O₆, LaLuO₃ and a bismuth borate.", "electronic_dielectric_constant": 2.37, "static_dielectric_constant": 5.64, "mean_born_charges_e": {"O": -1.66, "Si": 3.2, "Zn": 1.97}}, "run_times": ["r²SCAN+rVV10 relaxation, perturbation theory with a field and Allen–Feldman sums in our DFT code, 6 runs (98 to 100 atoms): 302 to 499 s each on 16 vCPUs (AMD EPYC)."]}